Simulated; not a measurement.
{"formula": "Ag2CdSiSe2S2", "space_group": "Fmm2", "property": "phonon spectrum", "method": {"name": "harmonic phonons by finite displacements in r²SCAN", "program": "The DFT code for the forces and phonopy 4.13 for the interpolation, with our own scripts for the force constants and sums", "known_error": "In our tests of r²SCAN on insulators without moments, the highest optical frequency at Γ, without any longitudinal shift, was typically 1.3% from the measured one (91 crystals) and the entropy at 298 K 1.2% (62), with nine in ten within about 6 and 4%, but one soft polar mode was 30% too low."}, "notes": ["The force constants are from frozen waves at 5 distinct wavevectors, on a superlattice that is at least 11 Å across.", "The LO–TO splitting is from Born charges and ε∞ found by perturbation theory with r²SCAN.", "The optical frequencies at Γ are without the shift of the longitudinal modes.", "The sums over the modes are given whether or not the crystal survives to each temperature, and leave out anharmonicity and thermal expansion.", "An instability between the calculated wavevectors could be missed, as could a weak one to a uniform strain.", "The Debye temperature is that of a Debye spectrum with the same mean frequency, and can lie far from the usual one, which rests on the sound waves.", "The dispersion's lines are in the reciprocal axes of the conventional cell, and run from Γ up to the wave that doubles the primitive cell. A point with * is interpolated, which is least sure for the lowest branches, and can make a real mode imaginary. At ζ = 0 the longitudinal modes have their shift for that direction.", "Wavevectors q are in the reciprocal axes of the conventional cell.", "The remaining notes are on the crystal's structure and ground state.", "r²SCAN puts Cu's and Ag's filled d levels too high, so such a compound's gap is typically 0.6 to 1.1 eV too narrow, and can close."], "structure": {"cell": {"a": 7.944, "b": 8.165, "c": 11.811}, "sites": [["Ag", "8b", 0.25, 0.25, 0], ["Cd", "4a", 0, 0, 0.2357], ["Si", "4a", 0, 0, 0.7329], ["Se", "8c", 0, 0.2212, 0.8516], ["S", "8d", 0.2168, 0, 0.6246]], "relaxed_in": "r²SCAN", "starting_structure": "a calculated one from the Open Quantum Materials Database"}, "values": {"has_imaginary_modes": false, "highest_frequency_cm-1": 498, "optical_frequencies_at_gamma_cm-1": [31, 31, 45, 61, 65, 75, 123, 132, 134, 158, 174, 188, 190, 234, 242, 253, 261, 310, 386, 467, 468], "highest_longitudinal_frequency_at_gamma_cm-1": 498, "frequencies_at_zone_boundary_cm-1": {"q = (0, 1, 0)": [19, 38, 39, 39, 41, 54, 56, 69, 94, 136, 136, 138, 160, 172, 188, 190, 221, 234, 253, 265, 310, 399, 477, 488], "q = (0, 0, 1)": [24, 25, 28, 36, 38, 60, 62, 67, 91, 127, 130, 143, 166, 172, 188, 194, 232, 235, 250, 258, 310, 393, 473, 487], "q = (1, 0, 0)": [25, 36, 36, 43, 45, 52, 54, 62, 95, 134, 136, 147, 151, 171, 183, 184, 226, 240, 260, 265, 307, 409, 478, 479], "q = (1/2, 1/2, 1/2)": [25, 30, 35, 41, 50, 60, 72, 80, 99, 129, 133, 140, 153, 160, 181, 198, 233, 245, 250, 257, 310, 401, 461, 486]}, "dispersion_cm-1": {"(ζ, 0, 0)": {"ζ = 0": [0, 0, 0, 31, 31, 45, 61, 66, 75, 132, 134, 138, 158, 174, 188, 196, 234, 248, 253, 261, 310, 386, 467, 498], "ζ = 1/4*": [18, 20, 30, 31, 43, 46, 61, 68, 73, 127, 137, 142, 155, 174, 187, 189, 233, 241, 259, 262, 312, 389, 463, 496], "ζ = 1/2*": [28, 35, 36, 38, 41, 51, 59, 75, 87, 124, 141, 145, 148, 173, 178, 185, 231, 238, 263, 264, 313, 397, 461, 491], "ζ = 3/4*": [29, 33, 39, 39, 49, 52, 56, 69, 93, 130, 137, 147, 149, 172, 180, 183, 227, 239, 262, 265, 309, 405, 470, 484], "ζ = 1": [25, 36, 36, 43, 45, 52, 54, 62, 95, 134, 136, 147, 151, 171, 183, 184, 226, 240, 260, 265, 307, 409, 478, 479]}, "(0, ζ, 0)": {"ζ = 0": [0, 0, 0, 31, 32, 45, 61, 65, 75, 123, 132, 146, 158, 181, 188, 190, 238, 242, 253, 261, 310, 409, 467, 468], "ζ = 1/4*": [12, 26, 33, 36, 40, 44, 63, 64, 78, 125, 134, 141, 159, 167, 190, 198, 241, 242, 253, 256, 309, 408, 468, 471], "ζ = 1/2*": [20, 37, 40, 42, 45, 55, 60, 80, 81, 129, 129, 138, 159, 161, 188, 202, 238, 243, 251, 252, 308, 405, 471, 478], "ζ = 3/4*": [21, 39, 39, 41, 50, 55, 56, 71, 92, 133, 134, 137, 160, 165, 188, 197, 227, 236, 253, 261, 309, 401, 475, 485], "ζ = 1": [19, 38, 39, 39, 41, 54, 56, 69, 94, 136, 136, 138, 160, 172, 188, 190, 221, 234, 253, 265, 310, 399, 477, 488]}, "(0, 0, ζ)": {"ζ = 0": [0, 0, 0, 31, 31, 45, 61, 65, 75, 123, 134, 142, 158, 174, 188, 190, 234, 242, 255, 261, 311, 386, 468, 488], "ζ = 1/4*": [11, 12, 27, 32, 32, 43, 61, 65, 75, 124, 136, 141, 160, 174, 188, 191, 234, 241, 254, 261, 311, 387, 469, 488], "ζ = 1/2*": [19, 22, 34, 34, 36, 49, 60, 65, 77, 127, 137, 139, 162, 173, 188, 192, 233, 239, 253, 260, 311, 389, 470, 488], "ζ = 3/4*": [23, 27, 29, 36, 36, 60, 60, 66, 85, 129, 131, 142, 165, 172, 188, 193, 233, 236, 251, 259, 311, 392, 472, 487], "ζ = 1": [24, 25, 28, 36, 38, 60, 62, 67, 91, 127, 130, 143, 166, 172, 188, 194, 232, 235, 250, 258, 310, 393, 473, 487]}}, "density_of_states": {"bin_width_cm-1": 25, "percent_of_modes": [4, 17, 11, 5, 0, 12, 8, 8, 0, 8, 8, 0, 4, 0, 0, 2, 2, 0, 4, 4]}, "mean_frequency_cm-1": 176, "mean_frequency_by_element_cm-1": {"Ag": 69, "Cd": 91, "Si": 363, "Se": 151, "S": 255}, "debye_temperature_of_the_mean_frequency_K": 337, "widest_gap_cm-1": 73, "branch_groups": [{"branches": 9, "range_cm-1": [0, 99], "kinetic_energy_percent": {"Ag": 54, "Cd": 25, "Se": 14}}, {"branches": 7, "range_cm-1": [122, 202], "kinetic_energy_percent": {"Se": 58, "Ag": 13, "S": 12}}, {"branches": 4, "range_cm-1": [221, 265], "kinetic_energy_percent": {"S": 82}}, {"branches": 1, "range_cm-1": [306, 313], "kinetic_energy_percent": {"S": 66, "Se": 16, "Si": 15}}, {"branches": 1, "range_cm-1": [386, 409], "kinetic_energy_percent": {"Si": 84, "Se": 14}}, {"branches": 2, "range_cm-1": [460, 498], "kinetic_energy_percent": {"Si": 63, "S": 36}}], "zero_point_energy_meV_per_atom": 32.6, "vibrational_free_energy_meV_per_atom": {"50 K": 31, "100 K": 24, "200 K": 0, "298 K": -35, "600 K": -184, "1000 K": -441}, "vibrational_entropy_J_per_K_mol_atoms": {"50 K": 8.0, "100 K": 16.8, "200 K": 29.7, "298 K": 38.5, "600 K": 55.1, "1000 K": 67.7}, "isochoric_heat_capacity_J_per_K_mol_atoms": {"50 K": 9.6, "100 K": 15.8, "200 K": 21.1, "298 K": 22.9, "600 K": 24.4, "1000 K": 24.7}, "isochoric_specific_heat_at_298_K_J_per_g_K": 0.317, "mean_on_site_force_constant_N_per_m": {"Ag": 47, "Cd": 78, "Si": 249, "Se": 133, "S": 143}, "rms_displacement_along_one_axis_at_298_K_Å": {"Ag": 0.2, "Cd": 0.15, "Si": 0.106, "Se": 0.137, "S": 0.131}, "rms_displacement_along_one_axis_at_0_K_Å": {"Ag": 0.058, "Cd": 0.049, "Si": 0.049, "Se": 0.047, "S": 0.054}, "rms_displacement_by_axis_at_298_K_Å": {"Ag": {"a": 0.227, "b": 0.191, "c": 0.179}, "Cd": {"a": 0.146, "b": 0.138, "c": 0.165}, "Si": {"a": 0.106, "b": 0.102, "c": 0.111}, "Se": {"a": 0.165, "b": 0.109, "c": 0.132}, "S": {"a": 0.116, "b": 0.145, "c": 0.13}}}, "ground_state": {"method": "r²SCAN", "program": "dft", "energy_above_hull_meV_per_atom": 38, "magnetic_order": "none"}, "notes_on_the_results": {"notes": ["The zone's boundary is listed only where a wave doubles the cell. The softest mode there has 77% of its kinetic energy on Ag and 19% on Se. Ag moves furthest."]}, "run_times": {"this_property": ["r²SCAN single point (8 atoms, 288 k-points): 45 s on 4 vCPUs (AMD EPYC).", "r²SCAN single point, 62 runs: from 17 s (8 atoms, 288 k-points) to 65 s (16 atoms, 144 k-points) on 16 vCPUs, summing to 37 min.", "r²SCAN DFPT permittivity and Born charges with their ground state (8 atoms, 128 k-points, 432-point k-mesh for the density and further k-points of its own for the field's response): 74 s on 16 vCPUs (AMD EPYC).", "phonopy, phonon spectrum and thermal properties from given force constants (8 atoms): 3 s on 4 vCPUs (AMD EPYC).", "phonopy, phonon density of states from given force constants (8 atoms): 2 s on 4 vCPUs (AMD EPYC).", "phonopy, phonon dispersion from given force constants (8 atoms): 2 s on 4 vCPUs (AMD EPYC).", "Together these used 10 vCPU-hours."]}}